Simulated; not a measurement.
{"material": "amorphous SiO₂/largely crystalline HfO₂ with an oxide layer of 50% Pa and 50% Ti, at 3.6×10¹⁴ cations/cm²", "family": "thinner and thicker dipole layers between amorphous silica and largely crystalline hafnia", "design": {"dopant": "Pa", "codopant": "Ti", "share": 50, "cations": 4}, "added_cations_1e14_per_cm2": {"Pa": 1.81, "Ti": 1.81}, "method": "Learned potentials made this structure. NEP89 quenched the two films, and PET-MAD relaxed them, and then, with every mass set to 25 u, melted the middle of the stack at 5000 K, held it at 3200 K for 4.5 ps, cooled it to 1400 K in 9 ps and then to 100 K, and relaxed it. r²SCAN at 500 eV (PAW, Γ point, dipole correction) then relaxed it for up to 12 steps, towards 0.12 eV/Å. Atoms tagged 0 stayed where the potentials put them, and those tagged 2 moved as one body. The undoped stacks' and crystalline oxides' values were calculated beforehand in the DFT code, with the same PAW files. A threshold shift is the vacuum step of a blank, which is the same stack with a layer of HfO₂, less this stack's. The blank's layer has as many cations as this one. What HSE06 adds to the blank is taken from a blank with eight. No cell was tested for whether bonds still join the silica to the hafnia.", "check_against_measurements": "At this dose the method failed its check. With La, Al and Y, mean shifts from the blank were 0.165 V off, where predicting no shift gives 0.166, though the three came out in the measured order. From the stack with no layer, which wasn't the check's zero, they were 0.05 V off. The measured values were interpolated or scaled from other doses, and the other elements and quantities are unchecked at this one. No measured shift was compared for Pa. Measured with Ti alone, in other stacks: about +0.25 V for 1 nm of its oxide (Maeng et al., Applied Physics Letters 96, 082905, 2010).", "limits": "There is no silicon channel, gate metal or fixed charge, and the layer was put at the interface by hand. The potentials have no explicit long-range electrostatics. PET-MAD's energies favour large dipoles more than r²SCAN's do, so it probably exaggerates differences between layers. The slab's free faces can set its gap. The melt's height is fixed by an assumed volume for each oxide, which the added thickness mostly repeats.", "note": "This is one small glass. Its step scatters from glass to glass by 0.6 to 1.2 V, depending on the layer, so only the mean of many is a prediction. A state's shares are as the DFT code divides it among the atoms, and another division would give other shares.", "zero_of_the_shifts": "The blank only adds HfO₂ to HfO₂, which should shift nothing, yet its vacuum step lies 0.21 ± 0.05 V from that of the stack with no layer, for an unknown cause. So the zero of these shifts is unsure by about that much, and those from the blank were mostly more negative than the measured ones. This layer's mean shift is negative from the blank and positive from the stack with no layer, so the calculation doesn't show which way it moves a threshold.", "threshold_shift_of_all_cells_V": {"mean": -0.113, "standard_error": 0.058, "cells": 128, "mean_from_the_stack_with_no_layer": 0.1}, "r2SCAN": {"vacuum_step_hafnia_less_silica_eV": -1.409, "slab_gap_eV": 2.853, "highest_filled_state_shares": {"O": 0.93, "Si": 0.0, "Hf": 0.05, "Ti": 0.0, "Pa": 0.01}, "lowest_empty_state_shares": {"O": 0.22, "Si": 0.0, "Hf": 0.05, "Ti": 0.58, "Pa": 0.15}, "threshold_shift_V": -0.383, "largest_force_left_eV_per_angstrom": 0.058, "dopants": {"Pa": {"effective_coordination_number": 4.25, "oxygen_bond_angstrom": 2.088, "share_of_its_oxygens_on_Si": 0.2, "share_of_its_oxygens_on_Hf": 0.7}, "Ti": {"effective_coordination_number": 4.29, "oxygen_bond_angstrom": 1.86, "share_of_its_oxygens_on_Si": 0.22, "share_of_its_oxygens_on_Hf": 0.78}}, "Si_O_Si_bridges": 43, "oxygens_on_one_Si": 10, "O_O_bonds": 0}, "structure_from_the_learned_potentials": {"cell_angstrom": [10.5, 10.5, 28.0], "elements": "O Si O O O O O O O O O O O Si Si Si O O Si Si O O O O Si Si O Si Si O Si O Si O O O O Si O Si Si O O O Si O O O O O Si O O O O O O O Si O Si O Si O O Si Si Si Si O O O O Hf O O O Hf O O O Hf O O Hf O O Hf Hf O O Hf O O O O Hf O O O O Hf Hf O Hf O Hf Hf O Hf O O O Hf O O Hf O O Hf O O O Hf Hf O Hf O O O O Hf Hf O O Hf O O O O O Hf O O O Ti O O O O O Ti Pa O O Pa O", "tags": "1001100011101111001100100000111001101100011111010110100111100001110011001211212221112211222111111221212222212112122211212211211122122112211122211111111111111", "positions_angstrom": [[8.066, 9.091, 11.969], [8.002, 7.991, 6.074], [7.133, 3.147, 7.445], [7.791, 6.738, 9.572], [1.156, 5.62, 10.457], [8.863, 3.274, 5.537], [6.727, 7.056, 5.688], [1.797, 2.548, 8.524], [9.832, 7.201, 11.68], [3.729, 6.584, 14.236], [3.372, 6.563, 11.326], [3.029, 1.208, 6.61], [2.524, 3.774, 12.704], [0.443, 10.342, 15.384], [9.814, 3.189, 11.937], [2.854, 6.954, 12.871], [7.755, 9.486, 5.412], [6.931, 1.698, 5.188], [4.974, 4.45, 11.335], [6.578, 9.756, 11.834], [6.109, 5.636, 7.82], [7.339, 0.576, 7.549], [10.384, 2.794, 10.477], [2.779, 5.827, 8.426], [5.842, 5.8, 6.233], [6.678, 1.872, 8.316], [9.803, 2.257, 7.993], [6.895, 0.259, 5.99], [4.458, 9.064, 9.609], [1.4, 6.271, 13.039], [0.36, 5.981, 11.844], [10.271, 7.116, 8.205], [10.006, 3.238, 6.674], [2.497, 0.652, 12.065], [5.593, 2.895, 11.611], [5.298, 10.439, 5.992], [6.016, 5.276, 10.442], [7.026, 2.159, 11.336], [10.113, 4.796, 7.12], [2.876, 5.554, 6.826], [8.895, 7.682, 8.864], [7.244, 1.949, 9.785], [8.2, 3.01, 11.975], [6.918, 0.81, 12.178], [9.555, 8.751, 11.366], [0.954, 0.532, 9.724], [8.03, 8.326, 7.659], [3.658, 4.289, 10.386], [1.516, 6.285, 6.241], [5.528, 9.29, 12.943], [1.729, 10.242, 10.949], [4.183, 9.732, 8.158], [4.23, 1.545, 13.814], [0.881, 2.665, 6.025], [4.234, 6.1, 6.102], [9.34, 8.914, 9.779], [3.837, 7.262, 19.086], [5.73, 9.749, 10.417], [2.733, 5.604, 10.079], [3.01, 3.944, 6.633], [10.464, 6.344, 6.781], [6.355, 4.455, 5.418], [4.367, 0.51, 7.196], [9.947, 4.746, 12.245], [2.978, 9.29, 10.327], [6.229, 6.364, 9.269], [2.219, 2.569, 6.944], [7.271, 3.165, 5.832], [0.435, 1.989, 9.196], [5.088, 7.551, 9.363], [9.401, 7.14, 5.775], [5.075, 1.674, 8.098], [5.557, 1.916, 17.05], [9.09, 10.1, 22.384], [7.308, 9.63, 15.793], [3.892, 1.719, 19.074], [5.589, 8.636, 20.99], [9.297, 5.964, 18.629], [2.09, 0.859, 20.804], [2.09, 3.385, 20.992], [7.34, 0.893, 22.76], [7.223, 8.438, 17.423], [3.642, 4.509, 19.134], [4.035, 9.5, 15.38], [7.339, 7.518, 21.28], [3.838, 6.144, 22.752], [3.778, 5.458, 16.964], [5.482, 3.088, 13.933], [2.09, 10.102, 22.385], [3.841, 8.952, 22.811], [9.088, 0.854, 20.801], [3.984, 3.24, 17.52], [9.621, 0.276, 14.548], [8.486, 4.683, 17.373], [1.782, 0.472, 14.692], [0.619, 8.782, 15.625], [7.24, 3.343, 16.747], [3.84, 0.894, 22.755], [2.09, 8.634, 20.993], [7.206, 6.97, 19.055], [5.59, 6.11, 20.799], [5.847, 0.773, 18.686], [3.84, 2.269, 21.285], [9.09, 3.38, 20.996], [5.59, 4.853, 22.381], [7.337, 3.704, 22.81], [3.838, 7.52, 21.282], [2.087, 5.806, 18.719], [7.339, 8.952, 22.807], [1.843, 1.021, 18.557], [1.9, 7.174, 17.184], [0.341, 3.701, 22.81], [0.137, 9.997, 19.149], [5.591, 10.103, 22.384], [9.091, 8.631, 20.992], [0.337, 6.142, 22.76], [9.226, 0.887, 18.666], [2.43, 9.684, 17.927], [9.093, 6.103, 20.799], [3.784, 10.038, 13.508], [2.084, 6.108, 20.802], [3.84, 3.703, 22.81], [0.432, 7.26, 19.221], [0.486, 8.664, 17.667], [0.339, 7.514, 21.285], [0.265, 2.128, 19.181], [5.386, 5.914, 18.701], [0.253, 0.383, 16.943], [0.34, 8.951, 22.812], [7.339, 6.145, 22.752], [8.443, 1.602, 16.804], [2.089, 4.852, 22.383], [7.338, 2.266, 21.286], [0.438, 4.842, 18.481], [2.302, 2.323, 17.096], [0.34, 2.266, 21.284], [5.59, 3.386, 20.99], [5.332, 9.447, 17.954], [7.417, 2.034, 19.156], [3.977, 3.699, 15.235], [5.592, 0.86, 20.803], [9.09, 4.851, 22.384], [0.338, 0.891, 22.756], [0.051, 2.366, 13.092], [0.427, 9.547, 11.705], [8.025, 0.674, 15.275], [7.654, 10.002, 18.614], [5.939, 4.176, 18.024], [6.316, 4.562, 15.291], [7.104, 2.191, 14.709], [2.693, 8.534, 12.944], [4.665, 5.495, 15.358], [3.748, 8.316, 16.974], [9.134, 7.666, 17.409], [5.722, 7.016, 16.818], [2.076, 2.392, 13.815], [5.083, 4.814, 12.908]]}, "structure_after_r2SCAN": {"cell_angstrom": [10.5, 10.5, 28.0], "elements": "O Si O O O O O O O O O O O Si Si Si O O Si Si O O O O Si Si O Si Si O Si O Si O O O O Si O Si Si O O O Si O O O O O Si O O O O O O O Si O Si O Si O O Si Si Si Si O O O O Hf O O O Hf O O O Hf O O Hf O O Hf Hf O O Hf O O O O Hf O O O O Hf Hf O Hf O Hf Hf O Hf O O O Hf O O Hf O O Hf O O O Hf Hf O Hf O O O O Hf Hf O O Hf O O O O O Hf O O O Ti O O O O O Ti Pa O O Pa O", "tags": "1001100011101111001100100000111001101100011111010110100111100001110011001211212221112211222111111221212222212112122211212211211122122112211122211111111111111", "positions_angstrom": [[7.996, 9.009, 11.945], [8.002, 7.991, 6.074], [7.133, 3.147, 7.445], [7.778, 6.734, 9.567], [1.112, 5.531, 10.416], [8.863, 3.274, 5.537], [6.727, 7.056, 5.688], [1.797, 2.548, 8.524], [9.823, 7.171, 11.605], [3.594, 6.566, 14.24], [3.319, 6.49, 11.307], [3.029, 1.208, 6.61], [2.435, 3.599, 12.701], [0.166, 10.154, 15.183], [9.74, 3.132, 11.927], [2.764, 6.882, 12.834], [7.755, 9.486, 5.412], [6.931, 1.698, 5.188], [4.91, 4.42, 11.312], [6.515, 9.682, 11.814], [6.109, 5.636, 7.82], [7.339, 0.576, 7.549], [10.345, 2.718, 10.486], [2.779, 5.827, 8.426], [5.842, 5.8, 6.233], [6.678, 1.872, 8.316], [9.803, 2.257, 7.993], [6.895, 0.259, 5.99], [4.413, 9.029, 9.592], [1.328, 6.167, 12.994], [0.297, 5.91, 11.786], [10.271, 7.116, 8.205], [10.006, 3.238, 6.674], [2.426, 0.59, 12.036], [5.536, 2.856, 11.592], [5.298, 10.439, 5.992], [5.969, 5.259, 10.445], [6.968, 2.102, 11.339], [10.113, 4.796, 7.12], [2.876, 5.554, 6.826], [8.895, 7.682, 8.864], [7.222, 1.923, 9.791], [8.13, 2.951, 11.986], [6.849, 0.739, 12.16], [9.503, 8.724, 11.352], [0.937, 0.494, 9.674], [8.03, 8.326, 7.659], [3.613, 4.224, 10.348], [1.516, 6.285, 6.241], [5.461, 9.207, 12.92], [1.672, 10.195, 10.913], [4.183, 9.732, 8.158], [4.081, 1.411, 13.792], [0.881, 2.665, 6.025], [4.234, 6.1, 6.102], [9.301, 8.929, 9.769], [3.437, 7.05, 18.914], [5.67, 9.724, 10.407], [2.69, 5.543, 10.055], [3.01, 3.944, 6.633], [10.464, 6.344, 6.781], [6.355, 4.455, 5.418], [4.367, 0.51, 7.196], [9.85, 4.703, 12.178], [2.923, 9.234, 10.291], [6.214, 6.352, 9.274], [2.219, 2.569, 6.944], [7.271, 3.165, 5.832], [0.43, 1.967, 9.186], [5.057, 7.523, 9.36], [9.401, 7.14, 5.775], [5.075, 1.674, 8.098], [5.176, 1.665, 16.907], [8.671, 9.869, 22.208], [7.044, 9.429, 15.657], [3.477, 1.49, 18.895], [5.171, 8.406, 20.815], [8.907, 5.766, 18.478], [1.671, 0.629, 20.628], [1.672, 3.154, 20.817], [6.922, 0.663, 22.584], [6.842, 8.228, 17.259], [3.236, 4.286, 18.973], [3.773, 9.403, 15.301], [6.92, 7.287, 21.105], [3.419, 5.914, 22.576], [3.433, 5.304, 16.837], [5.276, 2.977, 13.855], [1.671, 9.871, 22.21], [3.422, 8.722, 22.636], [8.669, 0.623, 20.626], [3.623, 3.026, 17.364], [9.34, 0.08, 14.346], [8.108, 4.428, 17.306], [1.517, 0.312, 14.568], [0.346, 8.586, 15.413], [6.908, 3.052, 16.712], [3.421, 0.663, 22.58], [1.671, 8.404, 20.818], [6.807, 6.765, 18.891], [5.172, 5.88, 20.623], [5.43, 0.506, 18.52], [3.421, 2.038, 21.109], [8.671, 3.149, 20.82], [5.171, 4.623, 22.205], [6.918, 3.473, 22.635], [3.42, 7.29, 21.107], [1.69, 5.597, 18.55], [6.92, 8.721, 22.632], [1.45, 0.796, 18.353], [1.509, 6.962, 17.013], [-0.078, 3.47, 22.635], [-0.25, 9.756, 18.957], [5.172, 9.872, 22.208], [8.673, 8.4, 20.817], [-0.082, 5.911, 22.585], [8.839, 0.632, 18.517], [2.069, 9.452, 17.739], [8.674, 5.873, 20.624], [3.685, 9.941, 13.425], [1.665, 5.878, 20.626], [3.422, 3.473, 22.635], [0.037, 7.057, 19.044], [0.095, 8.437, 17.453], [-0.08, 7.284, 21.11], [-0.131, 1.888, 18.998], [4.975, 5.69, 18.547], [-0.081, 0.145, 16.755], [-0.078, 8.72, 22.636], [6.92, 5.914, 22.576], [8.136, 1.342, 16.666], [1.671, 4.622, 22.208], [6.92, 2.036, 21.11], [0.045, 4.636, 18.329], [1.937, 2.119, 16.868], [-0.079, 2.035, 21.109], [5.171, 3.156, 20.814], [4.945, 9.174, 17.78], [6.998, 1.819, 18.947], [3.746, 3.559, 15.162], [5.174, 0.63, 20.628], [8.671, 4.621, 22.209], [-0.081, 0.661, 22.58], [-0.071, 2.326, 13.12], [0.352, 9.551, 11.689], [7.749, 0.468, 15.1], [7.248, 9.774, 18.471], [5.533, 3.95, 17.882], [6.086, 4.368, 15.242], [6.846, 2.036, 14.648], [2.567, 8.455, 12.848], [4.498, 5.369, 15.313], [3.338, 8.091, 16.758], [8.75, 7.448, 17.217], [5.362, 6.788, 16.626], [1.927, 2.284, 13.884], [4.933, 4.772, 12.888]]}, "run_times": ["melt and quench of 2 cells with the learned potential PET-MAD, 64 runs (157 atoms): 2,881 to 5,072 s each on 4 vCPUs (AMD EPYC, Intel Xeon).", "r²SCAN relaxation, 128 runs (157 atoms): 194 to 1,286 s each on 16 vCPUs (AMD EPYC, Intel Xeon).", "HSE06 single point, 4 runs (157 atoms): 409 to 692 s each on 16 vCPUs (AMD EPYC)."]}